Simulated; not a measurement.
{"formula": "Li2SrGeS4", "space_group": "I-42m", "property": "lattice thermal conductivity", "of": {"temperature_K": 600}, "method": {"name": "the phonons' Boltzmann equation with three-phonon, four-phonon and isotope scattering, and wave-like tunnelling between branches, on forces from r²SCAN", "program": "The DFT code, phono3py 4.13 and FourPhonon 1.3, with our own scripts for the force constants", "known_error": "In our test of r²SCAN near 300 K on 7 crystals with such strongly damped phonons, it was typically a factor of 1.4 from the measured value, and mostly too low."}, "notes": ["The conductivity is a mean over directions, for the perfect lattice as it is at 0 K, whether or not that survives to this temperature.", "The force constants were fitted to the forces in 140 randomly displaced supercells, with Born charges found by perturbation theory with r²SCAN.", "The strongest bonds set the cubic forces' share, which says little of a loosely held atom.", "The carriers' medians are weighted by the heat that each mode carries, and that of the free path needn't be the product of the other two. These medians follow whichever modes still carry the heat, so more scattering can raise them.", "Branches are counted from the lowest at each wavevector.", "The phonons' mesh has 1,458 wavevectors, and a listed mode's share of the heat is that of all its equivalent wavevectors together. The modes nearest Γ also stand for the longer waves that the mesh misses, so their shares, and those of the lowest frequencies, depend on the mesh.", "Tunnelling between branches is in the conductivity, and is left out of the shares of the heat and of the medians.", "The grains' walls are taken to scatter every phonon. The values by axis within one grain have the bulk crystal's tunnelling.", "Wavevectors q are in the reciprocal axes of the conventional cell.", "The remaining notes are on the crystal's structure and ground state.", "The gap in r²SCAN is typically 20 to 30% too narrow, by our tests."], "caution": "Some of these results are doubtful; see the notes after them.", "values": {"conductivity_W_per_m_K": 1.7, "conductivity_by_axis_W_per_m_K": {"a": 1.8, "b": 1.8, "c": 1.4}, "isotopically_pure_conductivity_W_per_m_K": 1.7, "conductivity_in_100_nm_grains_W_per_m_K": 1.4, "conductivity_by_axis_within_one_100_nm_grain_W_per_m_K": {"a": 1.5, "b": 1.5, "c": 1.2}, "frequency_below_which_heat_is_carried_in_100_nm_grains_cm-1": {"50%": 66, "90%": 187}, "percent_of_heat_by_the_lowest_three_branches_in_100_nm_grains": 74, "lattice_thermal_diffusivity_mm2_per_s": 0.87, "isochoric_heat_capacity_MJ_per_m3_K": 1.91, "heat_carriers": {"median_free_path_nm": 9.4, "median_speed_km_per_s": 2.6, "median_lifetime_ps": 3.6, "percent_of_heat_capacity_that_carries_half_the_heat": 1.4}, "frequency_below_which_heat_is_carried_cm-1": {"50%": 61, "90%": 180}, "percent_of_heat_by_frequency_cm-1": {"0 to 25": 16, "25 to 50": 23, "50 to 75": 28, "75 to 100": 12, "100 to 125": 3, "125 to 150": 4, "150 to 175": 3, "175 to 200": 4, "200 to 225": 3, "over 225": 3}, "percent_of_heat_by_branch": {"1": 24, "2": 29, "3": 25, "4": 2, "5": 1, "6": 1, "7 to 24": 18}, "modes_that_carry_the_most_heat": [{"branch": 3, "at": "q = (1/9, 0, 0)", "equivalent_wavevectors": 4, "frequency_cm-1": 30, "speed_km_per_s": 5.3, "lifetime_ps": 14, "percent_of_heat": 3.6}, {"branch": 2, "at": "q = (1/9, 0, 0)", "equivalent_wavevectors": 4, "frequency_cm-1": 17, "speed_km_per_s": 2.9, "lifetime_ps": 36, "percent_of_heat": 2.8}, {"branch": 3, "at": "q = (1/9, 0, 1/9)", "equivalent_wavevectors": 8, "frequency_cm-1": 38, "speed_km_per_s": 5.1, "lifetime_ps": 6.8, "percent_of_heat": 2.6}, {"branch": 2, "at": "q = (1/9, 0, 1/9)", "equivalent_wavevectors": 8, "frequency_cm-1": 23, "speed_km_per_s": 3.1, "lifetime_ps": 14, "percent_of_heat": 1.9}, {"branch": 2, "at": "q = (0, 0, 1/9)", "equivalent_wavevectors": 2, "frequency_cm-1": 14, "speed_km_per_s": 2.9, "lifetime_ps": 60, "percent_of_heat": 1.8}, {"branch": 1, "at": "q = (0, 0, 1/9)", "equivalent_wavevectors": 2, "frequency_cm-1": 14, "speed_km_per_s": 2.9, "lifetime_ps": 60, "percent_of_heat": 1.8}, {"branch": 2, "at": "q = (1/9, 1/9, 1/9)", "equivalent_wavevectors": 8, "frequency_cm-1": 28, "speed_km_per_s": 3.0, "lifetime_ps": 15, "percent_of_heat": 1.8}, {"branch": 3, "at": "q = (2/9, 1/9, 1/9)", "equivalent_wavevectors": 16, "frequency_cm-1": 69, "speed_km_per_s": 4.5, "lifetime_ps": 3.6, "percent_of_heat": 1.7}], "heat_capacity_weighted_anharmonic_linewidth_percent_of_frequency": 5.5, "that_linewidth_without_four_phonon_scattering_percent": 3.3, "cubic_forces_at_classical_thermal_displacements_percent_of_harmonic": 25, "four_phonon_percent_of_heat_carrying_phonons_scattering": 14, "tunnelling_percent_of_conductivity": 14}, "structure": {"cell": {"a": 6.56, "c": 7.822}, "sites": [["Li", "4d", 0, 0.5, 0.25], ["Sr", "2a", 0, 0, 0], ["Ge", "2b", 0, 0, 0.5], ["S", "8i", 0.1959, 0.1959, 0.3379]], "relaxed_in": "r²SCAN", "starting_structure": "a measured one from the Crystallography Open Database"}, "ground_state": {"method": "r²SCAN", "program": "dft", "energy_above_hull_meV_per_atom": 0, "magnetic_order": "none"}, "notes_on_the_results": {"notes": ["The conductivity would be 16% higher without four-phonon scattering, and unchanged in the relaxation-time approximation.", "Our own correction for the longest sound waves, which phono3py's mesh samples poorly, gives 9% of the conductivity.", "Tunnelling isn't calculated again for the mean values without four-phonon scattering, with one isotope of each element and in grains, but is held at 0.23 W/(m K).", "By the fitted force constants, the lowest optical mode at Γ is 108 cm⁻¹, moving the atoms mostly perpendicular to c, with 59% of its kinetic energy on Sr, 28% on S and 11% on Ge; and the lowest mode of the waves that double the cell, at q = (1/2, 1/2, 0), is 69 cm⁻¹, moving the atoms mostly perpendicular to c, with 76% of its kinetic energy on Sr and 20% on S.", "At 600 K its phonons are strongly damped. Heat then also shifts their frequencies, which is left out, and can change the value by a third or more.", "A separate calculation of its harmonic spectrum, by frozen waves, found no imaginary mode at its own wavevectors."]}, "run_times": {"this_property": ["Drawing of randomly displaced supercells: 1 s on 4 vCPUs (AMD EPYC).", "r²SCAN single point, 52 runs: from 8 s (24 atoms, 36 k-points) to 18 s (40 atoms, 16 k-points) on 16 vCPUs, summing to 9.6 min.", "r²SCAN single point, 92 runs: from 9 s (24 atoms, 12 k-points) to 35 s (40 atoms, 2×2×2 k-mesh) on 4 vCPUs (AMD EPYC), summing to 30 min.", "r²SCAN DFPT permittivity and Born charges with their ground state (8 atoms, 5×5×5 k-mesh, further k-points of its own for the field's response): 10 s on 16 vCPUs (AMD EPYC).", "phono3py and FourPhonon, phonon Boltzmann transport with three-phonon scattering and randomly sampled four-phonon processes, after a fit of force constants to given forces (8 atoms, 1,458 three-phonon q-points): 4.0 min on 16 vCPUs (AMD EPYC).", "Together these used 5.7 vCPU-hours."]}}